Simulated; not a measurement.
{"property": "formation energy and charge levels of a defect in a 2D semiconductor or insulator", "host": "monolayer GaSe (GaSe type)", "formula": "GaSe", "defect": "an interstitial of N inside the layer", "symbol": "N_i", "series": ["Interstitials in monolayer GaSe, with what is put in changing", "Monolayers with N as an interstitial, with the host changing"], "method": "Plane-wave PAW DFT in our DFT code, on a free-standing monolayer that repeats only in its plane, with no symmetry and no vibrations. r²SCAN+rVV10 made 97 rough relaxations in a cell of 48 sites at one k-point, from different sites, remade bonds, random moves and net spins, and from the lowest neutral shapes among 120 relaxations in a learned potential. The search had no starts from the learned potential PET-MAD. In 3,051 other cases its starts gave a neutral form over 0.1 eV (4% of a typical gap) below the other first starts' in 1.0%, and such a form of another defect in 2.4%. That test covered only neutral states. r²SCAN+rVV10 relaxed the lowest few at each charge in the main cell of 144 sites at Γ, and HSE06, which has no dispersion here, relaxed the lowest few of those, and each charge's shape at the next. r²SCAN+rVV10 also tried HSE06's lowest. rev-vdW-DF2 relaxed only r²SCAN+rVV10's lowest, or failing that HSE06's. Each of these three functionals has its own lattice, which is held. Forces were brought under 0.025 eV/Å. The charges from −2 to +2 were tried. The screened hybrid is a single point on HSE06's structure. It is r²SCAN with a share of exact exchange that follows the sheet's calculated screening, from 13% at short range to 100% at long range. Spin–orbit coupling is only in the values that name it, which are single points with any moment along the normal. Each listed charge's lowest state in the main cell was tested by our DFT code's search for lower electronic states. A charged cell is corrected to a lone defect by our own form of the dielectric-slab correction (after Komsa and others, Phys. Rev. X 4, 031044), with r²SCAN+rVV10's static polarisabilities and the far atoms' potentials.", "lab_check_and_known_error": "This kind missed its lab check for levels, sites and ionisation energies, and passed it for the type of doping. The levels were measured by tunnelling in Mo and W dichalcogenides on substrates, while these sheets are free, and are themselves uncertain by 0.1 to 0.35 eV. With spin–orbit shifts added, HSE06's one-electron levels missed 21 measured depths by 0.30 eV on average (14% of the gap, against a mark of 10%), mostly by being shallower, and ordered 87% of clearly different pairs rightly. Its charge transition levels missed 12 by 0.29 eV (15%), the screened hybrid's by 0.27 (14%), and both ordered only 55% rightly. HSE06 had the measured type of doping in 24 of 26 cases, and the site, shape or spin in 10 of 14, some of them measured on thicker crystals, and two hosts' ionisation energies missed by 3% on average. Before doubtful measurements were set aside those were 25 of 29, 10 of 15 and, for three hosts, 6%. No formation energy was checked against a measurement. In r²SCAN+rVV10, and mostly in Mo and W dichalcogenides, a cell about twice as large moved formation energies and levels by 0.02 eV on average (under 1% of the mean energy or gap), though a shallow carrier's can move by 0.2. In that functional VASP repeated 49 formation energies to 0.02 eV on average (0.7% of their mean size), and 99 levels to under 0.01 eV (0.3% of the gap). In 59 cases from across this kind, a search with three times the starts found an HSE06 state that was over 0.1 eV lower (4% of a typical gap) at 10 of 195 charges, by up to 0.85 eV, though at none in a Mo or W dichalcogenide.", "definitions": "A defect counts as named while its guests stay near their sites and no other atom leaves its own by most of a bond. Other defects of the same atoms, such as swaps, weren't searched in full. Charge transition levels are thermodynamic, between the lowest shapes and spins found at each charge, and include the weakly screened energy of charging a sheet in vacuum. Of the band gaps, only the screened hybrid's and G₀W₀'s have that energy too, so a level just beyond another method's edge (a negative depth) can be inside a free sheet's gap. The screened hybrid's depths can be a few tenths of an eV too large, as its gap is mostly wider than G₀W₀'s and lacks spin–orbit coupling. A substrate or a dielectric would narrow the gap, and make donors and acceptors shallower. A carrier spreads over the cell if its mean weight on the outer half of the atoms is over 60% of that on all. A charge that is only such a carrier isn't counted, and a method that doesn't hold a charge has no value for its levels. A defect that is positive at mid-gap acts as a donor, and one that is negative as an acceptor, while a neutral one may still be a deep trap. There two charges are given where a level lies within 0.1 eV, and a neutral defect's spread carrier counts as given up. The screening length is 2π times the in-plane polarisability. One-electron levels are Kohn–Sham eigenvalues above that method's valence band, aligned by the far atoms with no charge correction. They're among the ten bands on either side of the last filled one, less those that spread over the cell. Without spin or spin–orbit coupling each holds two electrons. HSE06's solid reservoirs have r²SCAN+rVV10's cells, which are scaled to its own minimum unless they hold layers, chains or molecules. In a limit that is rich in one of the host's elements, the monolayer sets the other's, and no further compound is considered. A method in which the monolayer is unstable against its elements has no such limits. Heights count from the bent sheet, and nearest atoms are in Å from the defect's middle, with z along the normal. Moments are Hirshfeld's. A small v is a vacancy.", "notes": ["At the charge +2, r²SCAN+rVV10 didn't hold a further hole at the defect.", "In r²SCAN+rVV10 the level to the charge -2 lies well inside the conduction band, and isn't listed."], "host_values": {"lattice_constants_Å": {"HSE06": [3.776], "r²SCAN+rVV10": [3.751], "rev-vdW-DF2": [3.793]}, "bonds_in_HSE06_Å": {"Ga–Ga": [2.46], "Ga–Se": [2.47]}, "band_gap_eV": {"HSE06": 2.85, "screened hybrid": 3.74, "r²SCAN+rVV10": 2.59, "rev-vdW-DF2": 1.86, "r²SCAN+rVV10 with spin–orbit coupling": 2.57, "G₀W₀ from r²SCAN, on HSE06's structure": 3.68}, "valence_band_from_the_vacuum_eV": {"HSE06": -6.31, "screened hybrid": -6.79, "r²SCAN+rVV10": -6.08, "rev-vdW-DF2": -6.02, "r²SCAN+rVV10 with spin–orbit coupling": -6.06}, "static_screening_length_in_r²SCAN+rVV10_Å": 37.5, "carriers_trapped_by_the_perfect_sheet": {"about": "In the same cells and methods, the sheet with no defect was searched for a pair of holes or of electrons that traps itself, from joined atoms and broken bonds, and in HSE06 for a single carrier, from a few distortions. A positive depth means that they are lower trapped than in the band, and a negative one that the state is metastable. No barrier to trapping was calculated, and none of this was checked against a measurement.", "states": [{"carriers": "two electrons", "structure_in_HSE06": "One Ga lies 0.44 Å inwards and 0.91 Å sideways from a site of Ga, with 2 Ga at 2.42 and 2.65 Å and 2 Se at 2.49 Å. From it, that site's other neighbours are 1 Se at 3.48 Å. One Ga lies 0.45 Å inwards and 0.92 Å sideways from a site of Ga, with 2 Ga at 2.42 and 2.65 Å and 2 Se at 2.48 and 2.50 Å. From it, that site's other neighbours are 1 Se at 3.50 Å. Those two sites are 4.51 Å apart.", "transition": "(0/-2)", "below_the_conduction_band_eV": {"HSE06": -0.55, "screened hybrid": -0.11, "r²SCAN+rVV10": -0.57}}, {"carriers": "a hole", "structure_in_HSE06": "No bond is made or broken. The largest moment is 0.08 μB, on Se.", "transition": "(+1/0)", "above_the_valence_band_eV": {"HSE06": -0.27, "screened hybrid": 0.17}}, {"carriers": "two holes", "structure_in_HSE06": "Of the host's atoms, these have drawn apart: Ga–Ga from 2.46 to 4.26 Å.", "transition": "(+2/0)", "above_the_valence_band_eV": {"HSE06": -0.57, "screened hybrid": -0.21, "r²SCAN+rVV10": -0.91}}]}, "formation_energy_eV_per_formula_unit": {"HSE06": -1.42, "r²SCAN+rVV10": -1.26, "rev-vdW-DF2": -1.06}}, "formation_energy_when_neutral_eV": {"from N₂ gas": {"HSE06": 2.23, "r²SCAN+rVV10": 1.93, "rev-vdW-DF2": 2.1}}, "energy_released_as_the_free_neutral_atom_joins_the_sheet_eV": {"HSE06": 2.68, "r²SCAN+rVV10": 2.86, "rev-vdW-DF2": 3.06}, "charge_with_the_Fermi_level_at_mid_gap": {"HSE06": "-1", "screened hybrid": "-1", "r²SCAN+rVV10": "-1", "rev-vdW-DF2": "-1"}, "charges_stable_within_the_gap": {"HSE06": [1, 0, -1], "screened hybrid": [1, 0, -1]}, "charge_transition_levels": [{"transition": "(+1/0)", "from_the_vacuum_eV": {"HSE06": -5.86, "screened hybrid": -6.07, "r²SCAN+rVV10": -6.04, "rev-vdW-DF2": -5.84, "r²SCAN+rVV10 with spin–orbit coupling": -6.04}, "above_the_valence_band_eV": {"HSE06": 0.45, "screened hybrid": 0.72, "r²SCAN+rVV10": 0.04, "rev-vdW-DF2": 0.18, "r²SCAN+rVV10 with spin–orbit coupling": 0.02}, "below_the_conduction_band_eV": {"HSE06": 2.39, "screened hybrid": 3.02, "r²SCAN+rVV10": 2.55, "rev-vdW-DF2": 1.69, "r²SCAN+rVV10 with spin–orbit coupling": 2.55}}, {"transition": "(0/-1)", "from_the_vacuum_eV": {"HSE06": -5.21, "screened hybrid": -5.2, "r²SCAN+rVV10": -5.18, "rev-vdW-DF2": -5.36, "r²SCAN+rVV10 with spin–orbit coupling": -5.18}, "above_the_valence_band_eV": {"HSE06": 1.1, "screened hybrid": 1.59, "r²SCAN+rVV10": 0.9, "rev-vdW-DF2": 0.65, "r²SCAN+rVV10 with spin–orbit coupling": 0.88}, "below_the_conduction_band_eV": {"HSE06": 1.74, "screened hybrid": 2.15, "r²SCAN+rVV10": 1.69, "rev-vdW-DF2": 1.21, "r²SCAN+rVV10 with spin–orbit coupling": 1.69}}], "agreement_of_the_methods": "HSE06, r²SCAN+rVV10 and rev-vdW-DF2 agree on the sign of the formation energy from the elements, and span 0.30 eV, or 13% of the largest. HSE06, screened hybrid, r²SCAN+rVV10 and rev-vdW-DF2 agree on its charge at mid-gap. From the vacuum, the 4 functionals' (+1/0) levels span 0.23 eV, or 8% of HSE06's gap. From the vacuum, the 4 functionals' (0/-1) levels span 0.18 eV, or 6% of HSE06's gap.", "states": [{"charge": 1, "method": "HSE06", "net_spin_μB": 0, "structure": "One N lies 0.50 Å from the sheet's middle plane, with 2 Ga at 1.84 and 1.87 Å and 1 Se at 1.87 Å. Of the host's atoms, these have drawn apart: Ga–Ga from 2.46 to 3.35 Å. The sheet bends by 0.2 Å across the cell.", "Bader_charges_e": ["N -1.45"], "one_electron_levels_in_the_gap_eV": {"HSE06": ["2.64: empty, 59% on Ga, 38% on Se", "2.82: empty, 48% on Ga, 48% on Se, 5% on N"], "r²SCAN+rVV10 with spin–orbit coupling": ["2.16 (×2): empty", "2.34 (×2): empty"]}, "charge_correction_eV": 0.74, "nearest_atoms": ["N 0.00 0.00 0.50", "Ga 0.00 -1.19 1.90", "Se 0.00 1.47 1.64", "Ga 0.00 -0.33 -1.34", "Ga -2.06 2.74 0.99", "Ga 2.06 2.74 0.99", "Se 0.00 1.72 -2.58", "Se 2.08 -1.90 2.70", "Se -2.08 -1.90 2.70", "Se 1.84 -1.69 -2.24", "Se -1.84 -1.69 -2.24"], "next_states_found": [{"higher_by_eV": {"HSE06": 0.19}, "net_spin_μB": 0, "structure": "One N lies 0.30 Å from the sheet's middle plane, in a hollow, with 3 Ga at 1.85, 1.90 and 1.92 Å. Of the host's atoms, these have drawn apart: Ga–Ga from 2.46 to 3.20 Å and Ga–Ga from 2.46 to 3.73 Å. The sheet bends by 0.3 Å across the cell."}, {"higher_by_eV": {"HSE06": 0.68}, "net_spin_μB": 2, "structure": "One N lies in the sheet's middle plane, bridging two atoms, with 2 Ga at 1.85 Å. Of the host's atoms, these have drawn apart: Ga–Ga from 2.46 to 3.42 Å."}]}, {"charge": 0, "method": "HSE06", "net_spin_μB": 1, "structure": "One N lies in the sheet's middle plane, bridging two atoms, with 2 Ga at 1.85 Å. Of the host's atoms, these have drawn apart: Ga–Ga from 2.46 to 3.43 Å.", "largest_moments_μB": ["N 0.77"], "Bader_charges_e": ["N -1.17"], "one_electron_levels_in_the_gap_eV": {"HSE06": ["0.01: up, filled, 64% on Se, 36% on Ga", "0.02: down, filled, 63% on Se, 36% on Ga", "1.93: down, empty, 64% on N, 23% on Se, 13% on Ga"], "r²SCAN+rVV10 with spin–orbit coupling": ["0.01 (×2): filled", "1.24: empty"]}, "nearest_atoms": ["N 0.00 0.00 0.00", "Ga 0.00 0.69 1.72", "Ga 0.00 0.69 -1.71", "Ga -1.90 -2.38 -1.23", "Ga 1.90 -2.38 -1.23", "Ga -1.90 -2.38 1.23", "Ga 1.90 -2.38 1.23", "Se 2.02 -0.33 -2.62", "Se -2.02 -0.33 2.62", "Se -2.02 -0.33 -2.62", "Se 2.02 -0.33 2.62"], "next_states_found": [{"higher_by_eV": {"HSE06": 0.22}, "net_spin_μB": 1, "structure": "One N lies 0.19 Å from the sheet's middle plane, in a hollow, with 3 Ga at 1.84, 1.86 and 1.95 Å. Of the host's atoms, these have drawn apart: Ga–Ga from 2.46 to 3.30 Å and Ga–Se from 2.47 to 3.02 Å. The sheet bends by 0.2 Å across the cell."}, {"higher_by_eV": {"HSE06": 0.92}, "net_spin_μB": 1, "structure": "One Ga lies 0.09 Å outwards and 1.00 Å sideways from a site of Ga, with 1 N at 1.87 Å and 2 Se at 2.45 Å. From it, that site's other neighbours are 1 Se at 3.03 Å and 1 Ga at 3.06 Å. One N lies 0.72 Å inwards and 0.63 Å sideways from a site of Ga, with 1 Se at 1.84 Å and 2 Ga at 1.87 Å. Around a taken site of Ga, Ga–Se has closed from 4.22 to 3.49 Å. The sheet bends by 0.2 Å across the cell."}]}, {"charge": -1, "method": "HSE06", "net_spin_μB": 0, "structure": "One Ga lies 0.48 Å inwards and 1.00 Å sideways from a site of Ga, with 1 N at 1.95 Å, 2 Ga at 2.42 and 2.90 Å and 2 Se at 2.50 and 2.56 Å. From it, that site's other neighbours are 1 Se at 3.48 Å. One N lies 0.17 Å from the sheet's middle plane, in a hollow, with 3 Ga at 1.83 (×2) and 1.95 Å. Of the host's atoms, these have drawn apart: Ga–Ga from 2.46 to 3.33 Å.", "Bader_charges_e": ["Ga +0.97", "N -1.63"], "one_electron_levels_in_the_gap_eV": {"HSE06": ["0.12: filled, 62% on Se, 36% on Ga", "0.34: filled, 66% on Se, 29% on Ga, 5% on N"], "r²SCAN+rVV10 with spin–orbit coupling": ["0.09 (×2): filled", "0.14 (×2): filled", "0.40 (×2): filled"]}, "charge_correction_eV": 0.73, "nearest_atoms": ["Ga -0.56 -0.75 -0.75", "N 0.56 0.75 -0.20", "Ga 0.69 1.40 1.50", "Ga 0.78 1.59 -1.82", "Se 0.73 -2.47 -2.15", "Ga -1.23 -1.53 1.44", "Se -2.98 -2.65 -2.36", "Se -1.26 0.55 -2.77", "Ga 2.73 -1.45 -1.24", "Ga -2.91 1.62 -1.29", "Se 2.84 0.56 -2.70", "Ga 2.70 -1.49 1.24", "Se -1.25 0.60 2.76", "Se 2.76 0.58 2.57", "Ga 0.74 -4.72 -1.16", "Ga -3.03 -4.74 -1.25", "Ga -4.83 -1.66 -1.27"], "next_states_found": [{"higher_by_eV": {"HSE06": 0.47}, "net_spin_μB": 0, "structure": "One N lies in the sheet's middle plane, bridging two atoms, with 2 Ga at 1.80 Å. Of the host's atoms, these have drawn apart: Ga–Ga from 2.46 to 3.18 Å."}]}], "lowest_neutral_shapes_of_the_search": [{"method": "r²SCAN+rVV10, roughly, in the small cell", "above_the_lowest_eV": 0.0, "net_spin_μB": 1, "structure": "One N lies in the sheet's middle plane, bridging two atoms, with 2 Ga at 1.85 Å. Of the host's atoms, these have drawn apart: Ga–Ga from 2.43 to 3.39 Å."}, {"method": "r²SCAN+rVV10, roughly, in the small cell", "above_the_lowest_eV": 0.16, "net_spin_μB": 1, "structure": "One N lies 0.18 Å from the sheet's middle plane, in a hollow, with 3 Ga at 1.84, 1.86 and 1.96 Å. Of the host's atoms, these have drawn apart: Ga–Ga from 2.43 to 3.29 Å and Ga–Se from 2.46 to 3.03 Å."}, {"method": "r²SCAN+rVV10, roughly, in the small cell", "above_the_lowest_eV": 0.94, "net_spin_μB": 1, "structure": "One N lies 1.74 Å from the sheet's middle plane, in a hollow, with 1 Se at 1.83 Å and 2 Ga at 1.95 Å. Of the host's atoms, these have drawn apart: Ga–Se from 2.46 to 3.16 Å and Ga–Se from 2.46 to 3.22 Å."}], "run_times": ["r²SCAN+rVV10 single point in our DFT code (48 atoms): 17 s on 4 vCPUs (AMD EPYC).", "r²SCAN+rVV10 rough relaxations of the search, up to eight in turn, in our DFT code, 17 runs (49 atoms): 151 to 2,572 s each on 4 vCPUs (AMD EPYC 9755).", "relaxations with a learned potential, and not DFT (49 atoms): 9 s on one shared H100.", "r²SCAN+rVV10 single point in our DFT code, 5 runs (144 to 145 atoms): 81 to 447 s each on 16 vCPUs (AMD EPYC, AMD EPYC 9755).", "r²SCAN+rVV10 relaxation in our DFT code, 13 runs (145 atoms): 263 to 1,535 s each on 16 vCPUs (AMD EPYC 9755).", "HSE06 single point in our DFT code (144 atoms): 18 s on one H200.", "HSE06 relaxation in our DFT code, 11 runs (145 atoms): 19 to 50 s each on one H100.", "HSE06 search for a lower electronic state in our DFT code, 3 runs (145 atoms): 75 to 82 s each on one H100.", "r²SCAN+rVV10 search for a lower electronic state in our DFT code, in which at least one calculation stopped for want of memory, 2 runs (145 atoms): 405 to 576 s each on 16 vCPUs (AMD EPYC 9755).", "r²SCAN+rVV10 search for a lower electronic state in our DFT code, 2 runs (145 atoms): 17 to 18 s each on one H100.", "screened hybrid single point in our DFT code (144 atoms): 58 s on one H200.", "screened hybrid single point with a search for a lower electronic state in our DFT code, 3 runs (145 atoms): 85 to 212 s each on one H100.", "rev-vdW-DF2 single point in our DFT code (144 atoms): 75 s on 16 vCPUs (AMD EPYC).", "rev-vdW-DF2 relaxation with a search for a lower electronic state in our DFT code, 3 runs (145 atoms): 344 to 1,028 s each on 16 vCPUs (AMD EPYC 9755).", "r²SCAN+rVV10 spin–orbit single point in our DFT code (144 atoms): 21 s on one H200.", "r²SCAN+rVV10 spin–orbit single point with a search for a lower electronic state in our DFT code, 3 runs (145 atoms): 21 to 61 s each on one H100.", "r²SCAN+rVV10 search for a lower electronic state in our DFT code (145 atoms): 1,049 s on 16 vCPUs (AMD EPYC 9755)."]}